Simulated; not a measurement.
{"series": "IrCl3* → IrCl2* + Cl*, on the clean faces of conductors", "what_changes": "the face", "about": "These values are gathered from the members' own records, and the series may have further members that aren't given here. A pair of members is compared in the methods that have both. The methods disagree on it if two put it in opposite orders, each by more than any stated margin, and it's otherwise too close to tell if one is within that margin. Signs are counted likewise. A percentage is null where the mean size is within the margin. Agreement between methods doesn't show that they're right.", "quantities": [{"quantity": "the reaction's energy, in eV", "methods_and_checks": ["Plane-wave PAW DFT. rev-vdW-DF2 made the structures and vibrations, from starts that learned potentials proposed, and r²SCAN+rVV10, optB88-vdW and RPBE are single points on those structures. optB88-vdW is close kin to rev-vdW-DF2, so their agreement shows little, and RPBE has no dispersion, so it binds large fragments too weakly. A star marks what is adsorbed. Each fragment is alone in its cell on a clean face, where a film that grows is crowded and rough. Energies are electronic, with no zero-point energy unless they say so. Against 9 binding energies of H, O and small molecules on Ru, Rh and Ir, derived from measurements, the mean absolute error was 0.33 eV (29% of the mean size) in rev-vdW-DF2, 0.49 (43%) in r²SCAN+rVV10, 0.33 (29%) in optB88-vdW and 0.29 (25%) in RPBE. In rev-vdW-DF2, all of them were too strong. RPBE's error is mostly that of NH₃ and two alkanes, which it binds too weakly or not at all. In rev-vdW-DF2, 7 differences between them of over 0.2 eV (0.61 on average) were 25% off, and 100% had the right sign. So rev-vdW-DF2 missed our pass mark (0.2 eV and 25%, with differences under 50% off and 85% right in sign). Trends between faces are barely tested. No measured case had a halogen, a precursor or a large ligand, or was on Mo or a compound. In all 26 whole reactions that were checked against tabulated enthalpies (of metal halides, carbonyls and RuO₄), all four methods put the way from the gaseous precursor to the film too far uphill, by a mean 1.6 to 1.9 eV a molecule (47% to 57% of the mean size). Their spread doesn't show this error, and how it's shared among the steps is unknown."], "members": [{"member": "Ir(111)", "note": "IrCl2* is 0.15 eV higher in rev-vdW-DF2 in the lowest pose found with no bond past the usual limit.", "rev-vdW-DF2": -0.3, "r²SCAN+rVV10": -0.35, "optB88-vdW": -0.25, "RPBE": -0.23}, {"member": "IrSi(011)", "note": "IrCl3* is 0.27 eV higher in rev-vdW-DF2 in the lowest pose found with no bond past the usual limit.", "rev-vdW-DF2": -0.97, "r²SCAN+rVV10": -1.05, "optB88-vdW": -0.88, "RPBE": -1.03}], "agreement": {"margin": 0.05, "all methods but RPBE": {"on_each_member's_sign": {"agree": 2, "disagree": 0}, "on_each_pair's_order": {"agree": 1, "disagree": 0}}, "all methods": {"on_each_member's_sign": {"agree": 2, "disagree": 0}, "on_each_pair's_order": {"agree": 1, "disagree": 0}}, "r²SCAN+rVV10 against rev-vdW-DF2": {"on_each_member's_sign": {"agree": 2, "disagree": 0}, "on_each_pair's_order": {"agree": 1, "disagree": 0}, "mean_difference": -0.065, "mean_absolute_difference_as_percent_of_the_mean_size": 10.2, "mean_absolute_difference_in_changes_between_members_as_percent_of_their_mean_size": 4.5}, "optB88-vdW against rev-vdW-DF2": {"on_each_member's_sign": {"agree": 2, "disagree": 0}, "on_each_pair's_order": {"agree": 1, "disagree": 0}, "mean_difference": 0.07, "mean_absolute_difference_as_percent_of_the_mean_size": 11.0, "mean_absolute_difference_in_changes_between_members_as_percent_of_their_mean_size": 6.0}, "RPBE against rev-vdW-DF2": {"on_each_member's_sign": {"agree": 2, "disagree": 0}, "on_each_pair's_order": {"agree": 1, "disagree": 0}, "mean_difference": 0.005, "mean_absolute_difference_as_percent_of_the_mean_size": 10.2, "mean_absolute_difference_in_changes_between_members_as_percent_of_their_mean_size": 19.4}}}, {"quantity": "the barrier, as the rise from the reactants to the highest of them, the top and the products, in eV", "methods_and_checks": ["Plane-wave PAW DFT. rev-vdW-DF2 made the structures and vibrations, from starts that learned potentials proposed, and r²SCAN+rVV10, optB88-vdW and RPBE are single points on those structures. optB88-vdW is close kin to rev-vdW-DF2, so their agreement shows little, and RPBE has no dispersion, so it binds large fragments too weakly. A star marks what is adsorbed. Each fragment is alone in its cell on a clean face, where a film that grows is crowded and rough. Energies are electronic, with no zero-point energy unless they say so. Against 15 barriers of small molecules on Ru, Rh, Ir and NiAl, derived from measurements (three are those of functionals that match molecular beams, one of them RPBE), the mean absolute error was 0.41 eV (46% of the mean size) in rev-vdW-DF2, 0.50 (55%) in r²SCAN+rVV10, 0.35 (39%) in optB88-vdW and 0.16 (18%) in RPBE. On average rev-vdW-DF2 put the 7 from the gas 0.56 eV (77%) too low, the 5 splittings on the surface 0.29 eV (31%) too low and the 3 recombinations 0.28 eV (22%) too high. In rev-vdW-DF2, 29 differences between them of over 0.2 eV (0.87 on average) were 58% off, and 86% had the right sign. So rev-vdW-DF2 missed our pass mark (0.2 eV and 25%, with differences under 50% off and 85% right in sign). RPBE met it. Trends between faces are barely tested. No measured case had a halogen, a precursor or a large ligand, or was on Mo or a silicide. In all 26 whole reactions that were checked against tabulated enthalpies (of metal halides, carbonyls and RuO₄), all four methods put the way from the gaseous precursor to the film too far uphill, by a mean 1.6 to 1.9 eV a molecule (47% to 57% of the mean size). Their spread doesn't show this error, and how it's shared among the steps is unknown."]}]}